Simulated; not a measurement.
{"formula": "Rb3Ac3HfO8", "space_group": "R-3m", "property": "refractive index and optical absorption", "method": {"name": "r²SCAN by independent particles, moved to HSE06's gap, without excitons, local fields, phonons or spin–orbit coupling", "program": "dft", "known_error": "In our tests on 54 crystals with direct gaps over 1.2 eV, it missed the refractive index measured below the gap by 3% on average, while Abbe numbers were about a quarter too high, and absorption near the edge was often only half the measured."}, "notes": ["The onsets share the error of HSE06's gap. In our tests on 150 semiconductors to which it gave 1 to 4 eV, HSE06 missed the measured gap by 0.3 eV on average, and was up to about 1 eV too narrow in ionic ones.", "The remaining notes are on the crystal's structure and ground state.", "The gap in r²SCAN is typically 20 to 30% too narrow, by our tests.", "With spin–orbit coupling a gap in r²SCAN is usually too narrow, so it needn't be nearer the real one than the gap without."], "caution": "Some of these results are doubtful; see the notes after them.", "structure": {"cell": {"a": 7.421, "c": 19.809}, "sites": [["Rb", "9d", 0.5, 0, 0.5], ["Ac", "9e", 0.5, 0, 0], ["Hf", "3a", 0, 0, 0], ["O", "6c", 0, 0, 0.2707], ["O", "18h", 0.1433, 0.8567, 0.0557]], "relaxed_in": "r²SCAN", "starting_structure": "a calculated one from the Alexandria database"}, "values": {"refractive_index_at_long_wavelengths": 1.81, "electronic_permittivity": 3.29, "refractive_index_at_589_nm": 1.85, "refractive_index_at_589_nm_by_polarisation": {"across c": 1.88, "along c": 1.78}, "birefringence_at_long_wavelengths": 0.095, "birefringence_at_589_nm": 0.104, "abbe_number": 35, "onset_of_direct_absorption_at_1_per_μm_eV": 4.24, "onset_above_band_gap_eV": 0.39, "onset_of_direct_absorption_at_10_per_μm_eV": 5.25, "direct_absorption_at_589_nm_per_μm": 0, "efficiency_of_an_ideal_solar_cell_0.5_μm_thick_by_direct_absorption_percent": 0.0}, "ground_state": {"method": "r²SCAN", "program": "dft", "energy_above_hull_meV_per_atom": 69, "magnetic_order": "none"}, "notes_on_the_results": {"notes": ["Every transition is moved up by 0.93 eV, which makes the least direct gap 3.84 eV, as in HSE06. That is also its band gap.", "The transition across r²SCAN's least direct gap, at Γ, is weak: its Kane energy 2|p|²/m is 0.37 eV, as a mean over polarisations (0.56 across c and 0.00 along c). That is summed over the 2 transitions within about 0.03 eV of the lowest. The first transition at that point whose mean Kane energy is 1 eV or more lies 0.66 eV higher.", "Direct absorption that is under 1 per μm, but can still matter in a thick piece, begins at the least direct gap of 3.84 eV.", "Some polarisation reaches 1 per μm at 4.11 eV, and at 4.27 eV all of them do, a spread of 0.16 eV. By axis, it is first reached at 4.11 eV across c and 4.27 eV along c.", "Up to 11 eV, the mean ε₂, smoothed by 0.1 eV, has peaks of 3.4 at 7.7 eV and 3.9 at 9.8 eV.", "Spin–orbit coupling, which is left out, narrows the least direct gap by 0.28 eV, and may move the onsets by as much."]}, "run_times": {"this_property": ["HSE06 single point with band energies (15 atoms, 3×3×3 k-mesh, bands at 3 k-points): 37 s on 32 vCPUs (Intel Xeon).", "r²SCAN single point with independent-particle optics, 2 runs (15 atoms, 4×4×4 k-mesh): 31 s (1 k-point for the optics, 69 empty bands) and 18 min (101 empty bands, k·p interpolation between the k-points) on 4 vCPUs (Intel Xeon).", "Together these used 94 vCPU-minutes."]}}